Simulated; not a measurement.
{"fragment": "Si3H8", "formula": "Si3H8", "covered_by": "F*, 16 in the cell, or 10.1 a nm²", "face": "MnP-type RhSi(011)", "about": "Part of a network of reactions for the thermal atomic layer deposition of RhSi on itself. The slab was cut from the crystal at rev-vdW-DF2's lattice (a = 5.570, b = 3.107, c = 6.393 Å), and is 7.0 Å thick, with its lowest 50% of atoms held and Si outermost. In rev-vdW-DF2 it had the lowest surface energy of 38 endings of 9 low-index faces that aren't polar, each in its smallest cell, at chemical potentials midway between those of the film's equilibria with its two neighbouring solids. In rev-vdW-DF2's tests of this slab with Cl, CO and an adatom, a finer k-mesh than the energies' moved an energy of adsorption by up to 0.02 eV (1.2%), and more held layers by 0.05 eV (3.8%), where the percentages are of those energies' mean size. The film is taken to be this form of the crystal, though it may grow in another, or be amorphous.", "method": "Plane-wave PAW DFT in our DFT code. rev-vdW-DF2 made the structures and vibrations, from starts that learned potentials proposed, and r²SCAN+rVV10, optB88-vdW and RPBE are single points on those structures. optB88-vdW is close kin to rev-vdW-DF2, so their agreement shows little. RPBE has no dispersion, so it binds large fragments too weakly, to the slab and to each other. A star marks what is adsorbed. Energies are electronic, with no zero-point energy unless they say so. PET-MAD ran with D3 dispersion. The slab is Rh48Si48, with its lowest 48 atoms held, in a cell of 1.58 nm² by 27.5 Å, with a dipole correction. Its k-mesh is 2×2 shifted for structures and 2×2 shifted for energies, which are extrapolated from a Gaussian smearing of 0.2 eV. Each energy had a search for lower electronic states. rev-vdW-DF2's also tested for a magnet, and the other methods have spin only where it found one. In a bond or a structure the slab's atoms are marked (s) and the layer's (l), and z is from the slab's highest atom under the layer alone. Atoms count as bonded within 1.22 times the sum of their covalent radii plus 0.1 Å, and hollows of different stacking aren't told apart. Wavenumbers are with the slab held still, so by the reduced mass the stretch of a bond to one of its atoms is too low, by up to about half where that atom is much the lighter. The layer is held still too, so the stretch of a heavy atom's bond to one of its light atoms can be several times too low. The layer's copies are spectators, and whatever the equation names is added to them. Every structure has that same count, which stay whole on the slab but are arranged anew, and its energy is taken against the layer alone, as its own search arranged it, which needn't be the lowest way. What is added can squeeze the spectators into the rest of a small cell, which can cost more than on a wide face at this coverage. Only a metal atom that is added, bare or in a complex, may bond to spectators, and not if one of its ligands is their like. Any other bond to one counts as another species, and so as another step. Whether such a layer would form, or last at a process's temperature, isn't tested here.", "the_layer_alone_in_rev-vdW-DF2": {"copies_by_their_bonds": {"F to 1 Si": 13, "F to 1 Rh and 1 Si": 3}, "it_rebuilds_the_face": "It moves atoms of the slab by up to about 1.8 Å."}, "known_errors": ["Against 9 binding energies of H, O and small molecules on Ru, Rh and Ir, derived from measurements, the mean absolute error was 0.33 eV (29% of the mean size) in rev-vdW-DF2, 0.49 (43%) in r²SCAN+rVV10, 0.33 (29%) in optB88-vdW and 0.29 (25%) in RPBE. In rev-vdW-DF2, all of them were too strong. RPBE's error is mostly that of NH₃ and two alkanes, which it binds too weakly or not at all. In rev-vdW-DF2, 7 differences between them of over 0.2 eV (0.61 on average) were 25% off, and 100% had the right sign. So rev-vdW-DF2 missed our pass mark (0.2 eV and 25%, with differences under 50% off and 85% right in sign). Trends between faces are barely tested. No measured case had a halogen, a precursor or a large ligand, or was on Mo or a compound.", "That check is of clean faces. Among spectators only two values were checked, water's binding among O on Ru and CO's barrier to burning among O on Rh (with 0.44 of a layer, against the measured 0.5), and the mean absolute error was 0.18 eV (20% of the mean size) in rev-vdW-DF2, 0.33 (37%) in r²SCAN+rVV10, 0.18 (21%) in optB88-vdW and 0.27 (30%) in RPBE. These are too few for a pass.", "A lower arrangement may exist. A fragment that is no step's reactant has seldom had such a start.", "Of 161 random states and tops on covered faces, a search twice as long from another seed found one lower by over 0.1 eV for 29 (18%), by 1.12 eV at most, and only a higher one for 25. It found one for 1 of the 2 that had none.", "In 14 random cases with no spin in the narrower cells, VASP's r²SCAN+rVV10 gave the saddles' heights over their two ends within 0.008 eV of this program's on average (1.0% of their mean size), and 0.04 eV at worst."], "search": "The learned potential PET-MAD relaxed 112 starts, and then 240 changes to the lowest. The starts brought the free molecule down onto the layer or into a hole in it, or took its poses from the clean face, so a lower form may lie behind a barrier. Some were set aside, as one of the slab's atoms left its site (10 starts); it broke up (3 starts); it bonded to a spectator (2 starts); a spectator rose out of contact with the slab (1 start). Another learned potential relaxed the lowest again. DFT relaxed 6 of the proposed structures.", "reaction": "Si3H8(g) → Si3H8*", "its_energy_eV": {"covered": {"rev-vdW-DF2": -1.02, "r²SCAN+rVV10": -1.14, "optB88-vdW": -1.16, "RPBE": 0.45, "range": "1.61 eV, 171% of their mean size (0.14 eV without RPBE)", "signs": "differ, but only by RPBE's"}, "clean": {"rev-vdW-DF2": -1.11, "r²SCAN+rVV10": -1.34, "optB88-vdW": -0.88, "RPBE": 0.18}}, "rise_from_the_clean_face_eV": {"rev-vdW-DF2": 0.1, "r²SCAN+rVV10": 0.2, "optB88-vdW": -0.28, "RPBE": 0.27, "range": "0.55 eV, 259% of their mean size (0.48 eV without RPBE)", "signs": "differ"}, "in_rev-vdW-DF2": {"bonded": "H to 1 Rh (×2)", "bonded_on_the_clean_face": "Si to 1 Rh and 1 Si; H to 1 Rh (×2); H to 1 Si (×2); Si to 1 Rh", "bonds_to_the_slab_Å": {"H3–Rh(s)": [1.98], "H9–Rh(s)": [1.88]}, "own_bonds_Å": {"Si1–H2": 1.48, "Si1–H3": 1.55, "Si1–H4": 1.49, "Si1–Si5": 2.35, "Si5–H6": 1.49, "Si5–H7": 1.5, "Si5–Si8": 2.36, "Si8–H9": 1.58, "Si8–H10": 1.48, "Si8–H11": 1.49}, "bader_charge_e": 0.31, "bader_charges_e": {"Si1": 1.87, "Si5": 1.45, "Si8": 1.82}, "work_function_eV": {"the_layer_alone": 6.75, "with_it": 6.11}, "wavenumbers_cm-1": "58 78 93 117 125 148 167 302 315 362 392 439 444 495 550 605 639 677 766 807 830 838 893 907 920 1728 1812 2118 2180 2184 2187 2223 2243", "to_the_nearest_spectators_Å": ["H2–F(l) 2.37", "Si5–F(l) 2.99", "Si1–F(l) 3.08"], "structure_Å": "Si1 0.00 0.00 1.59; H2 1.41 -0.44 1.54; H3 -0.41 0.22 0.10; H4 -0.09 1.33 2.24; Si5 -1.35 -1.63 2.60; H6 -2.76 -1.18 2.79; H7 -0.73 -1.87 3.95; Si8 -1.22 -3.74 1.57; H9 -1.22 -3.53 0.00; H10 0.06 -4.39 1.94; H11 -2.37 -4.65 1.82; Rh(s) -0.90 0.38 -1.81; Rh(s) -0.57 -4.03 -1.69; F(l) 3.65 -0.32 0.77; F(l) -2.81 -0.73 0.16; F(l) -2.50 1.79 1.36"}, "notes": ["Si3H8* is bound differently on the clean face (Si to 1 Rh and 1 Si; H to 1 Rh (×2); H to 1 Si (×2); Si to 1 Rh), so the two faces' values are of unlike states."], "doubts": ["Some of these results are doubtful; see the notes after them."], "notes_on_the_results": {"doubts": ["Si3H8*, with the layer, moves an atom of the slab by about 2.11 Å, so it doesn't simply lie on the face as that was cut.", "In rev-vdW-DF2 3 of 5 starts of Si3H8* on the clean face didn't stay as they were. The lowest of those became SiH3SiHSiH3* + H*, 0.37 eV below the given state, which may be short-lived.", "On PET-MAD 14 of 48 starts of Si3H8* on the clean face broke up, so it may split as it lands. Its state is only the lowest that stayed whole."]}, "run_times": ["a search for a fragment's layers with the learned potential PET-MAD (128 atoms): 7,575 s on 16 vCPUs (AMD EPYC).", "anneals by molecular dynamics, and relaxations with a learned potential, and not DFT (112 atoms): 118 s on one shared H100.", "relaxations with a learned potential, and not DFT, 2 runs (112 to 123 atoms): 3 s each on one shared H100.", "rev-vdW-DF2 relaxation of a slab in our DFT code, 11 runs (112 to 123 atoms): 119 to 1,066 s each on 16 vCPUs (AMD EPYC, Intel Xeon).", "rev-vdW-DF2 single point on a slab in our DFT code, with a search for lower electronic states, 6 runs (112 to 123 atoms): 36 to 1,354 s each on 16 vCPUs (AMD EPYC, Intel Xeon).", "a search for a fragment's poses with the learned potential PET-MAD (107 atoms): 366 s on 16 vCPUs (AMD EPYC).", "a search for a fragment's poses among spectators with the learned potential PET-MAD (123 atoms): 1,818 s on 16 vCPUs (AMD EPYC).", "r²SCAN+rVV10 single point on a slab in our DFT code, with a search for lower electronic states, 3 runs (112 to 123 atoms): 177 to 727 s each on 16 vCPUs (AMD EPYC, Intel Xeon).", "optB88-vdW single point on a slab in our DFT code, with a search for lower electronic states, 3 runs (112 to 123 atoms): 39 to 64 s each on 16 vCPUs (AMD EPYC, Intel Xeon).", "RPBE single point on a slab in our DFT code, with a search for lower electronic states, 3 runs (112 to 123 atoms): 31 to 98 s each on 16 vCPUs (AMD EPYC, Intel Xeon).", "rev-vdW-DF2 force constants of an adsorbate by finite differences in our DFT code, 2 runs (123 atoms): 744 to 1,179 s each on 16 vCPUs (AMD EPYC, Intel Xeon)."]}